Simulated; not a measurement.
{"step": "Co(tmeda)Cl2* → Co(CH3N(CH3)CH2CHN(CH3)CH3)Cl2* + H*", "covered_by": "N(CH3)2*, 4 in the cell, or 2.7 a nm²", "abbreviations": {"tmeda": "tetramethylethylenediamine, C6H16N2"}, "face": "CoSi₂(111)", "about": "Part of a network of reactions for the thermal atomic layer deposition of CoSi2 on itself. The slab was cut from the crystal at rev-vdW-DF2's lattice (a = 5.349 Å), and is 10.7 Å thick, with its lowest 50% of atoms held and Si outermost. In rev-vdW-DF2 it had the lowest surface energy of 18 endings of 9 low-index faces that aren't polar, each in its smallest cell, at chemical potentials midway between those of the film's equilibria with its two neighbouring solids. In rev-vdW-DF2's tests of this slab with Cl, CO and an adatom, a finer k-mesh than the energies' moved an energy of adsorption by up to 0.02 eV (1.6%), a wider cell (where the site was the same) by 0.01 eV (1.2%), and more held layers by 0.09 eV (7.5%), where the percentages are of those energies' mean size.", "method": "Plane-wave PAW DFT in our DFT code. rev-vdW-DF2 made the structures and vibrations, from starts that learned potentials proposed, and r²SCAN+rVV10, optB88-vdW and RPBE are single points on those structures. optB88-vdW is close kin to rev-vdW-DF2, so their agreement shows little. RPBE has no dispersion, so it binds large fragments too weakly, to the slab and to each other. A star marks what is adsorbed. Energies are electronic, with no zero-point energy unless they say so. PET-MAD ran with D3 dispersion. The slab is Co48Si96, with its lowest 72 atoms held, in a cell of 1.49 nm² by 30 Å, with a dipole correction. Its k-mesh is 2×2 shifted for structures and 3×3 shifted for energies, which are extrapolated from a Gaussian smearing of 0.2 eV. Each energy had a search for lower electronic states. rev-vdW-DF2's also tested for a magnet, and the other methods have spin only where it found one. In a bond or a structure the slab's atoms are marked (s) and the layer's (l), and z is from the slab's highest atom under the layer alone. Atoms count as bonded within 1.22 times the sum of their covalent radii plus 0.1 Å, and hollows of different stacking aren't told apart. Wavenumbers are with the slab held still, so by the reduced mass the stretch of a bond to one of its atoms is too low, by up to about half where that atom is much the lighter. The layer is held still too, so the stretch of a heavy atom's bond to one of its light atoms can be several times too low. The layer's copies are spectators, and whatever the equation names is added to them. Every structure has that same count, which stay whole on the slab but are arranged anew, and its energy is taken against the layer alone, as its own search arranged it, which needn't be the lowest way. What is added can squeeze the spectators into the rest of a small cell, which can cost more than on a wide face at this coverage. Only a metal atom that is added, bare or in a complex, may bond to spectators, and not if one of its ligands is their like. Any other bond to one counts as another species, and so as another step. Whether such a layer would form, or last at a process's temperature, isn't tested here. Each reactant and product is at its lowest found, in a cell of its own with the whole layer. But Co(tmeda)Cl2* was sought by landing the free molecule, so a lower form may lie behind a barrier. A path may pass through such a form, and the values still count from the given one.", "the_layer_alone_in_rev-vdW-DF2": {"copies_by_their_bonds": {"N to 1 Co and 1 Si": 4}}, "search": "The learned potential PET-MAD began 18 scans and 40 guesses with the bonds half made, tried tops in 80 further arrangements of the spectators, and refined the lowest. Another search began from a low pose of Co(tmeda)Cl2* that DFT had relaxed. DFT tried only the lowest few paths, and a lower one may exist. Moves between sites, of the spectators too, are taken to be faster than the step.", "known_errors": ["Against 15 barriers of small molecules on Ru, Rh, Ir and NiAl, derived from measurements (three are those of functionals that match molecular beams, one of them RPBE), the mean absolute error was 0.41 eV (46% of the mean size) in rev-vdW-DF2, 0.50 (55%) in r²SCAN+rVV10, 0.35 (39%) in optB88-vdW and 0.16 (18%) in RPBE. On average rev-vdW-DF2 put the 7 from the gas 0.56 eV (77%) too low, the 5 splittings on the surface 0.29 eV (31%) too low and the 3 recombinations 0.28 eV (22%) too high. In rev-vdW-DF2, 29 differences between them of over 0.2 eV (0.87 on average) were 58% off, and 86% had the right sign. So rev-vdW-DF2 missed our pass mark (0.2 eV and 25%, with differences under 50% off and 85% right in sign). RPBE met it. Trends between faces are barely tested. No measured case had a halogen, a precursor or a large ligand, or was on Mo or a silicide.", "In all 26 whole reactions that were checked against tabulated enthalpies (of metal halides, carbonyls and RuO₄), all four methods put the way from the gaseous precursor to the film too far uphill, by a mean 1.6 to 1.9 eV a molecule (47% to 57% of the mean size). Their spread doesn't show this error, and how it's shared among the steps is unknown.", "That check is of clean faces. Among spectators only two values were checked, water's binding among O on Ru and CO's barrier to burning among O on Rh (with 0.44 of a layer, against the measured 0.5), and the mean absolute error was 0.18 eV (20% of the mean size) in rev-vdW-DF2, 0.33 (37%) in r²SCAN+rVV10, 0.18 (21%) in optB88-vdW and 0.27 (30%) in RPBE. These are too few for a pass.", "A lower arrangement may exist. A fragment that is no step's reactant has seldom had such a start.", "Of 161 random states and tops on covered faces, a search twice as long from another seed found one lower by over 0.1 eV for 29 (18%), by 1.12 eV at most, and only a higher one for 25. It found one for 1 of the 2 that had none.", "In 14 random cases with no spin in the narrower cells, VASP's r²SCAN+rVV10 gave the saddles' heights over their two ends within 0.008 eV of this program's on average (1.0% of their mean size), and 0.04 eV at worst."], "outcome": "On the lowest proposed path DFT couldn't converge this step's saddle, so the barrier is only an estimate, which may be too high or too low. The top is no stationary point: DFT relaxed it with its reacting coordinates held where PET-MAD's path was highest, and with springs on any other bond within the adsorbate that was about to part. ", "entrance": "PET-MAD pressed the molecule through the layer onto the slab and lifted it off in several ways, and DFT relaxed only the highest point of the lowest one or two, with the height of its centre held and springs that keep its bonds from stretching far, which can raise it. A point whose layer then moved by over 0.8 Å is passed over, so the easiest way in may be lower. It lay 3.2 Å from the slab, and at -0.24 eV against the free molecule in rev-vdW-DF2. So no clear barrier over the gas was seen, but the potential may hide one further in. The layer moved by up to 0.3 Å in that relaxation, so a point further in may lie higher.", "in_rev-vdW-DF2": {"apart": {"Co(tmeda)Cl2*": "Co to 1 Co and 2 Si; Cl to 1 Si (×2)"}, "at_the_top": {"bonds_to_the_slab_Å": {"Co1–Si(s)": [2.46, 2.5], "Co1–Co(s)": [2.63], "Cl26–Si(s)": [2.24], "Cl27–Si(s)": [2.26]}, "own_bonds_Å": {"Co1–N6": 2.06, "C2–N6": 1.48, "N6–C7": 1.48, "Co1–C11": 2.02, "N6–C11": 1.45, "Co1–H12": 1.54, "C11–C14": 1.52, "C14–N17": 1.46, "N17–C18": 1.45, "N17–C22": 1.46, "Co1–Cl26": 2.53, "Co1–Cl27": 2.53}, "bader_charge_e": -0.91, "bader_charges_e": {"Co1": 0.43, "C2": 0.29, "N6": -0.98, "C7": 0.29, "C11": 0.23, "C14": 0.35, "N17": -0.95, "C18": 0.35, "C22": 0.34, "Cl26": -0.7, "Cl27": -0.69}, "work_function_eV": {"the_layer_alone": 3.52, "with_it": 3.09}, "moment_of_the_cell_μB": 1.12, "to_the_nearest_spectators_Å": ["Cl26–H(l) 2.63", "H25–H(l) 2.76", "Cl27–H(l) 2.77"]}}, "notes": ["Co(tmeda)Cl2* is bound differently on the clean face (Co to 1 Co and 2 Si; N to 1 Si; Cl to 1 Si (×2)), so the two faces' values are of unlike states.", "The clean face's top is no saddle.", "In RPBE the reactant lies above the free molecule at this structure, so barriers and rates from that state mean little there."], "doubts": ["Some of these results are doubtful; see the notes after them."], "notes_on_the_results": {"doubts": ["Co(tmeda)Cl2* is 0.52 eV higher in rev-vdW-DF2 in the lowest pose found with no bond past the usual limit.", "Co(tmeda)Cl2* has no bond to the surface, but a Bader charge of -0.78 e in rev-vdW-DF2. The energy of such a transfer of charge depends on the cell's area, and these functionals tend to overstate it.", "In rev-vdW-DF2 2 of 6 starts of Co(tmeda)Cl2* on the clean face didn't stay as they were. The lowest of those became Co(tmeda)Cl* + Cl*, 0.12 eV above the given state, which may be short-lived."]}, "run_times": ["a search for a fragment's layers with the learned potential PET-MAD (234 atoms): 5,157 s on 16 vCPUs (AMD EPYC).", "anneals by molecular dynamics, and relaxations with a learned potential, and not DFT (180 atoms): 103 s on one shared H100.", "relaxations with a learned potential, and not DFT (180 atoms): 1 s on one shared H100.", "rev-vdW-DF2 relaxation of a slab in our DFT code, 4 runs (180 atoms): 101 to 228 s each on 16 vCPUs (AMD EPYC, Intel Xeon).", "rev-vdW-DF2 single point on a slab in our DFT code, with a search for lower electronic states, 3 runs (180 atoms): 62 to 1,088 s each on 16 vCPUs (AMD EPYC, Intel Xeon).", "a search for a fragment's poses with the learned potential PET-MAD (171 atoms): 2,163 s on 16 vCPUs (Intel Xeon).", "a search for a step's saddles with the learned potential PET-MAD, 3 runs (171 to 207 atoms): 5,337 to 5,606 s each on 16 vCPUs (AMD EPYC, Intel Xeon).", "a search for a fragment's poses among spectators with the learned potential PET-MAD (207 atoms): 2,909 s on 16 vCPUs (AMD EPYC).", "rev-vdW-DF2 search for a saddle and its ends in our DFT code, with the learned potential PET-MAD choosing the steps, 3 runs (207 atoms): 6,172 to 36,661 s each on 16 vCPUs (AMD EPYC, Intel Xeon).", "r²SCAN+rVV10 single point on a slab in our DFT code, with a search for lower electronic states (180 atoms): 347 s on 16 vCPUs (AMD EPYC).", "optB88-vdW single point on a slab in our DFT code, with a search for lower electronic states (180 atoms): 307 s on 16 vCPUs (Intel Xeon).", "RPBE single point on a slab in our DFT code, with a search for lower electronic states (180 atoms): 82 s on 16 vCPUs (AMD EPYC).", "rev-vdW-DF2 single point on a slab in our DFT code, with a search for lower electronic states (207 atoms): 926 s on 32 vCPUs (Intel Xeon).", "r²SCAN+rVV10 single point on a slab in our DFT code, with a search for lower electronic states (207 atoms): 561 s on 32 vCPUs (AMD EPYC).", "optB88-vdW single point on a slab in our DFT code, with a search for lower electronic states (207 atoms): 313 s on 32 vCPUs (AMD EPYC).", "RPBE single point on a slab in our DFT code, with a search for lower electronic states (207 atoms): 750 s on 32 vCPUs (Intel Xeon).", "rev-vdW-DF2 force constants of an adsorbate by finite differences in our DFT code, 5 runs (207 atoms): 1,496 to 3,467 s each on 16 vCPUs (AMD EPYC, Intel Xeon)."]}